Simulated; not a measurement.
{"formula": "La8N5", "space_group": "C2/m", "property": "relaxed structure and formation energy", "method": {"name": "r²SCAN", "program": "dft", "known_error": "On compounds other than oxides and halides in our tests, it missed measured formation enthalpies by 0.06 eV per atom and volumes by 1.6% on average. Its competing phases and elements may have used any of our builds. Put on one zero, their energies agreed within 0.13 meV per atom in nine of ten, but about one magnetic run in fifty ended in another state."}, "notes": ["A learned potential took the relaxation's first steps, and DFT finished it. No distortion of lower symmetry was looked for, except any that an order of spins or orbitals brings, so the crystal may be unstable against one.", "The hull is built from a list of measured and predicted phases of these elements, in the same method. Most of those were relaxed by a learned potential and then loosely by DFT, which in a few left the potential's cell as it was.", "The states at the Fermi level are averaged over about 0.1 eV.", "A label such as La1 counts that element's sites, in the structure's order.", "The formation energy is relative to double hcp La and N₂ molecules.", "Our list of phases has no other structure of this formula, so none was compared."], "caution": "Some of these results are doubtful; see the notes after them.", "values": {"formation_energy_eV_per_atom": -1.142, "energy_above_hull_meV_per_atom": 57, "cohesive_energy_eV_per_atom": 5.4, "band_gap_eV": 0.0, "states_at_fermi_level_per_eV_per_atom": 0.63, "unenhanced_sommerfeld_coefficient_mJ_per_K2_per_mol_of_atoms": 1.48, "density_g_per_cm3": 6.55, "volume_Å3_per_atom": 23.04, "magnetic_order": "antiferromagnetic", "kind_of_order_is_decided_in_this_method": true, "net_moment_μB_per_formula_unit": 0.0, "dimensions_of_bonding": 3, "is_polar": false, "nearest_neighbours_Å": {"La–N": 2.51}, "neighbours": {"La1": "4 N (1 at 2.52, 2 at 2.56 and 1 at 2.69 Å) and 11 La at 3.52 to 4.01 Å", "La2": "3 N (1 at 2.51 and 2 at 2.55 Å) and 9 La at 3.45 to 3.68 Å", "La3": "4 N at 2.57 to 2.66 Å and 11 La at 3.49 to 4.01 Å", "N1": "6 La (4 at 2.64 and 2 at 2.69 Å)", "N2": "6 La (2 at 2.55, 2 at 2.56 and 2 at 2.66 Å)", "N3": "6 La at 2.51 to 2.59 Å"}, "lowest_mixture_of_other_formulas": [{"formula": "La4N3", "space_group": "R-3m", "share_of_atoms": 0.897, "formation_energy_eV_per_atom": -1.336, "structure_is_from": "OQMD"}, {"formula": "La", "share_of_atoms": 0.103}], "energy_above_that_mixture_meV_per_atom": 57}, "structure": {"cell": {"a": 12.74, "b": 7.327, "c": 9.005, "beta": 134.56}, "sites": [["La", "4i", 0.0218, 0, 0.7239], ["La", "4i", 0.4782, 0, 0.2882], ["La", "8j", 0.2121, 0.238, 0.2644], ["N", "2a", 0, 0, 0], ["N", "4h", 0, 0.2435, 0.5], ["N", "4i", 0.2532, 0, 0.5114]], "relaxed_in": "r²SCAN", "before_relaxation": {"source": "a calculated one from the Alexandria database", "space_group": "C2/m", "cell": {"a": 12.758, "b": 7.324, "c": 9.023, "beta": 134.61}, "sites": [["La", "4i", 0.0208, 0, 0.7228], ["La", "4i", 0.4785, 0, 0.2895], ["La", "8j", 0.2117, 0.2377, 0.2653], ["N", "2a", 0, 0, 0], ["N", "4h", 0, 0.2441, 0.5], ["N", "4i", 0.2532, 0, 0.5106]]}}, "notes_on_the_results": {"notes": ["Through their 4 N, La1 and La3 each share edges with 5 La, and corners with 10 La (La–N–La 90 to 180°). Through its 3 N, La2 shares edges with 3 La, and corners with 9 La (La–N–La 90 to 177°).", "The relaxed crystal is itself among the listed phases, one from Alexandria.", "Only some starts reach its moments, and DFT often gives such a metal moments that the real one lacks, so this one's may not be real."]}, "run_times": {"relaxation_and_ground_state": ["The learned potential PET-MAD, first guess at the structure, which DFT may not use (13 atoms): 15 s on 4 vCPUs (AMD EPYC).", "r²SCAN single point, 2 runs (13 atoms): 17 s (108 k-points, light settings) and 37 s (32 k-points, spin-polarised) on 4 vCPUs (AMD EPYC).", "r²SCAN single point, 13 runs (13 atoms): from 12 s (108 k-points, spin-polarised, light settings) to 2.0 min (7×7×7 k-mesh, spin-polarised) on 16 vCPUs, summing to 7.1 min.", "r²SCAN relaxation, 4 runs (13 atoms, 5×5×5 k-mesh): from 15 s (6 steps) to 87 s (spin-polarised, 5 steps) on 16 vCPUs (AMD EPYC), summing to 3.7 min.", "r²SCAN single point with band energies (13 atoms, 7×7×7 k-mesh, bands at 239 k-points, spin-polarised): 3.1 min on 16 vCPUs (AMD EPYC).", "Together these used 3.8 vCPU-hours."]}}